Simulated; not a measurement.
{"formula": "Ba2ZnSe2F2", "space_group": "P-4m2", "property": "Pockels effect", "method": {"name": "r²SCAN perturbation theory for χ⁽²⁾, the Raman tensors, the Born charges and the vibrations at Γ, in a clamped cell at 0 K and at low optical frequency", "program": "The DFT code, with our own scripts for combining those by Veithen, Gonze and Ghosez's formula", "known_error": "In our tests on ten bulk crystals with gaps over 1.5 eV in r²SCAN, a main entry was typically 16% from the measured one and 0.6 to 1.3 times it, but three or four times off against films of AlN and GaN, and other entries were rougher."}, "notes": ["r is in Voigt's notation, with x, y and z along a, b and c. Symmetry gives the entries that aren't listed, and all change sign in the inverted crystal.", "Each largest value is over all polarisations of the light and directions of the field. The field's sense, which isn't given, is the one that makes r positive, and its parts' signs follow that.", "A field E changes the refractive index n by −n³rE/2.", "The remaining notes are on the crystal's structure and ground state.", "The gap in r²SCAN is typically 20 to 30% too narrow, by our tests."], "values": {"largest_r_pm_per_V": 1.75, "largest_n3r_pm_per_V": 18.9, "largest_n3r_over_the_permittivity_along_the_field_pm_per_V": 1.64, "of_the_largest_r": {"light_polarised": "along a", "field": "along c", "electrons_part_pm_per_V": 0.51, "ions_part_pm_per_V": 1.24, "clamped_permittivity_along_the_field": 11.5, "vibrations_that_give_most": [{"frequency_cm-1": 87, "part_pm_per_V": 0.59, "kinetic_energy": "49% on Se and 42% on Ba"}, {"frequency_cm-1": 186, "part_pm_per_V": 0.5, "kinetic_energy": "73% on Zn, 15% on Se and 12% on F"}, {"frequency_cm-1": 288, "part_pm_per_V": 0.13, "kinetic_energy": "81% on F"}]}, "r_pm_per_V": {"r13": -1.75, "r51": -0.7}, "electrons_parts_pm_per_V": {"r13": -0.51, "r51": -0.63}, "ions_parts_pm_per_V": {"r13": -1.24, "r51": -0.07}, "refractive_indices_for_light_polarised": {"across c": 2.21, "along c": 1.985}}, "structure": {"cell": {"a": 4.223, "c": 9.198}, "sites": [["Ba", "2g", 0, 0.5, 0.3296], ["Zn", "1a", 0, 0, 0], ["Se", "2g", 0, 0.5, 0.8485], ["F", "1c", 0.5, 0.5, 0.5], ["F", "1d", 0, 0, 0.5]], "relaxed_in": "r²SCAN", "starting_structure": "a calculated one from the Open Quantum Materials Database"}, "ground_state": {"method": "r²SCAN", "program": "dft", "energy_above_hull_meV_per_atom": 20, "magnetic_order": "none"}, "notes_on_the_results": {"notes": ["The electrons' response keeps r²SCAN's own gap, which is about 2.3 eV on its k-mesh, though a mesh can miss the band edges. The cell is clamped, as above its acoustic resonances, so the part that a piezoelectric strain adds is left out.", "The product n³r is largest for about the same light and field as r.", "The ratio of n³r to the clamped permittivity along the field is largest for about the same light and field as r."]}, "run_times": {"this_property": ["r²SCAN DFPT Raman tensors and χ⁽²⁾ with their ground state (7 atoms, 108 k-points, 256-point k-mesh for the density and further k-points of its own for the field's response): 1.8 min on 16 vCPUs (Intel Xeon).", "r²SCAN DFPT Γ-point phonons, permittivity and Born charges with their ground state (7 atoms, 100 k-points, further k-points of its own for the field's response): 41 s on 16 vCPUs (Intel Xeon).", "Together these used 39 vCPU-minutes."]}}